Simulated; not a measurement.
{"material": "amorphous SiO₂/largely crystalline HfO₂ with an oxide layer of C, at 3.6×10¹⁴ cations/cm²", "family": "thinner and thicker dipole layers between amorphous silica and largely crystalline hafnia", "design": {"dopant": "C", "codopant": null, "share": 50, "cations": 4}, "added_cations_1e14_per_cm2": {"C": 3.63}, "method": "Learned potentials made this structure. NEP89 quenched the two films, and PET-MAD relaxed them, and then, with every mass set to 25 u, melted the middle of the stack at 5000 K, held it at 3200 K for 4.5 ps, cooled it to 1400 K in 9 ps and then to 100 K, and relaxed it. r²SCAN at 500 eV (PAW, Γ point, dipole correction) then relaxed it for up to 12 steps, towards 0.12 eV/Å. Atoms tagged 0 stayed where the potentials put them, and those tagged 2 moved as one body. The undoped stacks' and crystalline oxides' values were calculated beforehand in the DFT code, with the same PAW files. A threshold shift is the vacuum step of a blank, which is the same stack with a layer of HfO₂, less this stack's. In trials with C alone, at eight cations a cell, no chain of bonds joined the silica to the hafnia in 12 of 16 cells. The shift of such a cell is that of two separate faces with the oxide between them, and not of a bonded gate stack. About half of the carbon was free CO₂. The blank's layer has as many cations as this one. What HSE06 adds to the blank is taken from a blank with eight. No cell was tested for whether bonds still join the silica to the hafnia.", "check_against_measurements": "At this dose the method failed its check. With La, Al and Y, mean shifts from the blank were 0.165 V off, where predicting no shift gives 0.166, though the three came out in the measured order. From the stack with no layer, which wasn't the check's zero, they were 0.05 V off. The measured values were interpolated or scaled from other doses, and the other elements and quantities are unchecked at this one. No measured shift was compared for C.", "limits": "There is no silicon channel, gate metal or fixed charge, and the layer was put at the interface by hand. The potentials have no explicit long-range electrostatics. PET-MAD's energies favour large dipoles more than r²SCAN's do, so it probably exaggerates differences between layers. The slab's free faces can set its gap. The melt's height is fixed by an assumed volume for each oxide, which the added thickness mostly repeats.", "note": "This is one small glass. Its step scatters from glass to glass by 0.6 to 1.2 V, depending on the layer, so only the mean of many is a prediction. A state's shares are as the DFT code divides it among the atoms, and another division would give other shares.", "zero_of_the_shifts": "The blank only adds HfO₂ to HfO₂, which should shift nothing, yet its vacuum step lies 0.21 ± 0.05 V from that of the stack with no layer, for an unknown cause. So the zero of these shifts is unsure by about that much, and those from the blank were mostly more negative than the measured ones.", "r2SCAN": {"vacuum_step_hafnia_less_silica_eV": 0.955, "slab_gap_eV": 3.228, "highest_filled_state_shares": {"Si": 0.0, "O": 0.95, "Hf": 0.05, "C": 0.0}, "lowest_empty_state_shares": {"Si": 0.29, "O": 0.7, "Hf": 0.0, "C": 0.01}, "threshold_shift_V": -2.762, "largest_force_left_eV_per_angstrom": 0.397, "dopants": {"C": {"effective_coordination_number": 2.42, "oxygen_bond_angstrom": 1.221, "share_of_its_oxygens_on_Si": 0.2, "share_of_its_oxygens_on_Hf": 0.6}}, "Si_O_Si_bridges": 47, "oxygens_on_one_Si": 2, "O_O_bonds": 0}, "structure_from_the_learned_potentials": {"cell_angstrom": [10.5, 10.5, 28.0], "elements": "Si O O Si O O Si O O O O O O O O O O O Si Si O Si O O O O Si Si O O Si O O Si Si O Si O Si Si O O O O Si Si O O O O O O O Si Si O O O Si Si Si O O Si O O O Si O O O Si O Hf Hf O Hf O O O Hf O O Hf O O O O O O Hf Hf Hf O O O O Hf O Hf Hf O O Hf Hf O O Hf O Hf Hf O Hf O Hf O Hf O O O O O Hf O O Hf O O O Hf O O O O O O O O O O O Hf O Hf O O O C O C O C O C O O", "tags": "110110010111001001101111011001000100010100000111100100100011011010001010111222122112212221121211222211121221122221121111221122121121211221221112111111111111", "positions_angstrom": [[4.3, 9.666, 11.297], [3.378, 6.75, 9.545], [6.627, 9.704, 5.201], [9.521, 1.08, 10.84], [7.671, 6.269, 11.924], [6.718, 4.893, 7.395], [4.509, 2.993, 8.108], [5.893, 2.897, 8.933], [7.6, 8.615, 7.493], [0.253, 0.6, 11.836], [5.154, 5.807, 11.207], [7.133, 9.58, 9.94], [5.556, 5.339, 5.058], [1.045, 4.351, 5.719], [4.279, 9.852, 9.688], [8.348, 3.036, 8.058], [1.243, 9.675, 5.332], [7.374, 4.65, 10.03], [0.897, 5.582, 11.644], [0.204, 8.68, 6.109], [4.023, 8.132, 11.689], [7.317, 9.868, 11.516], [3.024, 0.082, 11.806], [10.323, 6.814, 11.44], [4.457, 6.346, 7.178], [8.131, 0.781, 11.626], [3.748, 6.654, 11.11], [7.862, 9.688, 6.278], [9.864, 2.401, 6.022], [0.976, 4.484, 10.438], [4.021, 10.445, 8.218], [7.293, 3.114, 5.61], [2.915, 6.08, 5.085], [0.762, 3.026, 9.702], [3.371, 5.82, 8.24], [4.822, 3.277, 6.529], [7.117, 3.914, 8.639], [9.638, 0.212, 9.456], [1.555, 5.878, 5.974], [6.692, 5.959, 10.686], [3.652, 4.265, 8.658], [3.831, 10.454, 5.098], [1.917, 5.953, 7.556], [3.85, 1.557, 8.307], [6.113, 4.17, 6.056], [1.641, 0.38, 10.987], [6.797, 7.092, 9.532], [0.307, 4.921, 13.065], [5.753, 10.032, 12.008], [1.891, 1.73, 5.95], [5.171, 9.845, 7.236], [1.778, 1.808, 10.176], [8.015, 0.734, 6.767], [0.844, 2.901, 6.455], [8.944, 7.188, 12.272], [9.223, 9.119, 5.6], [2.683, 10.059, 7.382], [0.941, 3.118, 8.068], [10.418, 9.296, 9.215], [7.7, 8.346, 9.066], [2.395, 0.167, 5.896], [2.435, 6.056, 11.875], [8.313, 8.715, 12.233], [8.362, 2.306, 6.588], [1.295, 9.526, 10.086], [4.749, 7.971, 5.179], [0.517, 7.113, 5.717], [4.431, 6.442, 5.564], [9.262, 8.169, 9.538], [0.293, 8.938, 7.716], [9.805, 2.595, 10.348], [5.069, 9.499, 5.637], [7.913, 9.168, 17.246], [6.528, 2.183, 18.782], [9.084, 0.429, 17.612], [3.71, 9.179, 21.122], [4.828, 7.43, 21.411], [6.193, 0.428, 22.884], [10.36, 9.145, 17.337], [3.709, 5.684, 21.123], [4.825, 0.429, 21.409], [10.326, 5.725, 17.355], [7.616, 7.436, 19.11], [7.491, 9.173, 22.512], [3.71, 2.181, 21.121], [10.335, 7.425, 19.292], [8.961, 5.676, 21.123], [6.237, 2.173, 20.925], [8.635, 0.423, 22.934], [5.218, 2.019, 13.913], [9.043, 7.439, 17.696], [2.243, 9.178, 22.516], [1.195, 5.704, 18.8], [3.386, 3.931, 22.935], [5.133, 9.203, 17.286], [5.113, 3.85, 19.258], [8.635, 3.922, 22.933], [4.825, 3.932, 21.409], [8.64, 7.425, 22.94], [7.488, 2.173, 22.51], [3.814, 0.412, 17.637], [10.333, 0.437, 19.237], [2.378, 7.396, 18.975], [2.24, 2.18, 22.511], [3.872, 7.558, 17.554], [0.944, 3.93, 22.885], [8.962, 9.173, 21.122], [1.246, 9.178, 18.78], [4.956, 5.661, 17.47], [10.079, 7.425, 21.414], [10.075, 3.925, 21.41], [0.991, 9.168, 20.932], [7.49, 5.674, 22.512], [2.667, 2.106, 17.248], [6.498, 9.185, 18.785], [3.392, 7.432, 22.942], [1.248, 2.19, 18.766], [7.859, 5.716, 17.261], [7.636, 3.94, 19.044], [5.09, 0.43, 19.248], [6.239, 9.171, 20.928], [6.198, 7.425, 22.885], [3.911, 3.779, 17.543], [3.67, 6.79, 15.376], [6.194, 3.928, 22.883], [2.24, 5.68, 22.515], [5.153, 2.161, 17.274], [0.987, 2.173, 20.927], [7.934, 2.194, 17.236], [9.066, 3.968, 17.603], [6.238, 5.675, 20.927], [2.648, 9.234, 17.244], [0.988, 5.674, 20.929], [10.332, 3.95, 19.253], [2.372, 4.007, 18.872], [3.386, 0.431, 22.934], [8.96, 2.172, 21.119], [7.632, 0.431, 19.048], [0.949, 7.424, 22.89], [0.944, 0.43, 22.885], [10.382, 2.22, 17.317], [6.458, 5.682, 18.798], [5.098, 7.494, 19.245], [10.076, 0.424, 21.41], [2.359, 0.427, 19.084], [9.388, 6.602, 13.789], [9.62, 0.597, 15.199], [9.885, 5.342, 13.959], [4.009, 0.513, 15.192], [4.619, 1.277, 14.551], [9.537, 4.633, 14.866], [10.496, 1.273, 14.813], [3.45, 4.526, 15.524], [3.187, 5.727, 15.835], [0.857, 1.916, 14.412], [2.453, 5.903, 16.95]]}, "structure_after_r2SCAN": {"cell_angstrom": [10.5, 10.5, 28.0], "elements": "Si O O Si O O Si O O O O O O O O O O O Si Si O Si O O O O Si Si O O Si O O Si Si O Si O Si Si O O O O Si Si O O O O O O O Si Si O O O Si Si Si O O Si O O O Si O O O Si O Hf Hf O Hf O O O Hf O O Hf O O O O O O Hf Hf Hf O O O O Hf O Hf Hf O O Hf Hf O O Hf O Hf Hf O Hf O Hf O Hf O O O O O Hf O O Hf O O O Hf O O O O O O O O O O O Hf O Hf O O O C O C O C O C O O", "tags": "110110010111001001101111011001000100010100000111100100100011011010001010111222122112212221121211222211121221122221121111221122121121211221221112111111111111", "positions_angstrom": [[4.325, 9.707, 11.303], [3.421, 6.753, 9.536], [6.627, 9.704, 5.201], [9.548, 1.133, 10.832], [7.79, 6.324, 11.868], [6.718, 4.893, 7.395], [4.509, 2.993, 8.108], [5.893, 2.903, 8.928], [7.6, 8.615, 7.493], [0.272, 0.639, 11.822], [5.219, 5.834, 11.2], [7.132, 9.639, 9.906], [5.556, 5.339, 5.058], [1.045, 4.351, 5.719], [4.285, 9.869, 9.683], [8.348, 3.036, 8.058], [1.243, 9.675, 5.332], [7.396, 4.664, 10.013], [0.965, 5.663, 11.551], [0.204, 8.68, 6.109], [4.085, 8.162, 11.654], [7.331, 9.947, 11.482], [3.043, 0.107, 11.795], [10.412, 6.906, 11.321], [4.457, 6.346, 7.178], [8.137, 0.862, 11.576], [3.82, 6.682, 11.104], [7.862, 9.688, 6.278], [9.864, 2.401, 6.022], [1.039, 4.536, 10.376], [4.021, 10.445, 8.218], [7.293, 3.114, 5.61], [2.915, 6.08, 5.085], [0.801, 3.058, 9.702], [3.371, 5.82, 8.24], [4.822, 3.277, 6.529], [7.117, 3.914, 8.639], [9.669, 0.268, 9.439], [1.555, 5.878, 5.974], [6.753, 5.983, 10.687], [3.652, 4.265, 8.658], [3.831, 10.454, 5.098], [1.917, 5.953, 7.556], [3.85, 1.557, 8.307], [6.113, 4.17, 6.056], [1.666, 0.416, 10.99], [6.825, 7.116, 9.529], [0.325, 5.024, 12.947], [5.777, 10.108, 11.978], [1.891, 1.73, 5.95], [5.171, 9.845, 7.236], [1.812, 1.846, 10.18], [8.015, 0.734, 6.767], [0.844, 2.901, 6.455], [9.034, 7.298, 12.166], [9.223, 9.119, 5.6], [2.683, 10.059, 7.382], [0.941, 3.118, 8.068], [10.43, 9.341, 9.212], [7.701, 8.386, 9.072], [2.395, 0.167, 5.896], [2.495, 6.095, 11.847], [8.365, 8.802, 12.147], [8.362, 2.306, 6.588], [1.308, 9.568, 10.074], [4.749, 7.971, 5.179], [0.517, 7.113, 5.717], [4.431, 6.442, 5.564], [9.264, 8.228, 9.534], [0.293, 8.938, 7.716], [9.846, 2.649, 10.351], [5.069, 9.499, 5.637], [8.539, 10.192, 16.778], [7.136, 3.209, 18.304], [9.702, 1.45, 17.194], [4.351, 10.214, 20.644], [5.468, 8.466, 20.933], [6.833, 1.463, 22.406], [10.999, 10.182, 16.852], [4.349, 6.719, 20.645], [5.466, 1.465, 20.931], [10.983, 6.754, 16.841], [8.256, 8.472, 18.648], [8.132, 10.208, 22.034], [4.351, 3.217, 20.643], [10.987, 8.451, 18.808], [9.601, 6.712, 20.645], [6.877, 3.209, 20.447], [9.276, 1.459, 22.456], [5.958, 3.015, 13.403], [9.68, 8.465, 17.241], [2.883, 10.213, 22.038], [1.821, 6.705, 18.32], [4.027, 4.967, 22.457], [5.764, 10.226, 16.794], [5.729, 4.895, 18.76], [9.276, 4.957, 22.455], [5.466, 4.968, 20.931], [9.281, 8.461, 22.462], [8.128, 3.208, 22.032], [4.442, 1.458, 17.165], [10.984, 1.445, 18.776], [3.01, 8.39, 18.41], [2.88, 3.215, 22.033], [4.518, 8.584, 17.049], [1.584, 4.965, 22.407], [9.602, 10.208, 20.644], [1.886, 10.204, 18.292], [5.646, 6.712, 16.955], [10.72, 8.46, 20.936], [10.716, 4.96, 20.932], [1.631, 10.204, 20.454], [8.131, 6.709, 22.034], [3.294, 3.161, 16.769], [7.126, 10.213, 18.312], [4.032, 8.467, 22.464], [1.889, 3.215, 18.301], [8.508, 6.756, 16.801], [8.246, 4.966, 18.568], [5.725, 1.462, 18.759], [6.879, 10.207, 20.45], [6.839, 8.461, 22.407], [4.518, 4.847, 17.076], [4.211, 7.849, 14.912], [6.834, 4.963, 22.405], [2.88, 6.716, 22.037], [5.775, 3.2, 16.779], [1.627, 3.209, 20.449], [8.549, 3.189, 16.794], [9.683, 4.961, 17.142], [6.878, 6.71, 20.449], [3.285, 10.272, 16.753], [1.629, 6.709, 20.451], [10.978, 4.978, 18.766], [3.014, 5.026, 18.448], [4.027, 1.466, 22.456], [9.6, 3.208, 20.641], [8.259, 1.45, 18.604], [1.589, 8.46, 22.412], [1.585, 1.465, 22.407], [11.014, 3.193, 16.863], [7.102, 6.717, 18.322], [5.726, 8.526, 18.754], [10.716, 1.459, 20.932], [3.003, 1.457, 18.601], [9.546, 6.802, 13.68], [10.113, 1.564, 14.745], [10.062, 5.586, 13.892], [4.7, 1.545, 14.688], [5.339, 2.302, 14.066], [9.854, 4.961, 14.906], [11.131, 2.001, 14.367], [4.251, 5.561, 14.888], [3.876, 6.694, 15.308], [1.622, 2.4, 13.933], [3.178, 6.661, 16.461]]}, "run_times": ["melt and quench of 2 cells with the learned potential PET-MAD, 64 runs (156 atoms): 2,138 to 4,787 s each on 4 vCPUs (AMD EPYC, Intel Xeon).", "r²SCAN relaxation, 121 runs (156 atoms): 128 to 679 s each on 16 vCPUs (AMD EPYC, Intel Xeon).", "HSE06 single point, 3 runs (156 atoms): 426 to 552 s each on 16 vCPUs (AMD EPYC)."]}